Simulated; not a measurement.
{"formula": "AlSnIrO6", "space_group": "P-31c", "property": "magnetocrystalline anisotropy and orbital moments", "method": {"name": "r²SCAN with spin–orbit coupling, in the projected form, by second variation", "program": "dft", "known_error": "Our tests hardly cover such a crystal, and so don't give its error. r²SCAN has no unique form for spins that can tilt. On 60 random magnets with small cells, in the DFT code but with older PAW data and coarser k-meshes, the spin–orbit part in its multicollinear form, which we trust less, differed from the projected form's by a median of 21%, and had the other sign for 6. In the projected form, second variation came within 10% of self-consistent runs for 56 of the 58 of those that had both."}, "notes": ["With so heavy an element, second variation can be a third off a self-consistent result.", "With 4d and 5d ions we have set three insulators against measurements, whose sizes are uncertain by a factor of two or three. For SrRu₂O₆ and NaOsO₃ r²SCAN gave the measured easy axis, but a smaller size, by up to about five times, or fifteen with canting left out. For (NH₄)₂ReF₆, with rubidium standing in for its ammonium, it gave about twice the size that a powder's susceptibility suggests, and the other sign.", "The anisotropy is for 0 K, and includes the dipolar energy. We haven't tested the orbital moments against measurements.", "The remaining notes are on the crystal's structure and ground state.", "With spin–orbit coupling a gap in r²SCAN is usually too narrow, so it needn't be nearer the real one than the gap without.", "The magnetic orders were compared without spin–orbit coupling, which is strong on Ir, and can change which is lowest.", "r²SCAN can choose the wrong magnetic order, or give one to a crystal that really has none."], "caution": "The crystal's structure or ground state is in some doubt; see the notes after the results.", "values": {"anisotropy_constant_MJ_per_m3": 11.5, "anisotropy_energy_meV_per_magnetic_atom": 6.8, "easy_axis": "c", "direction_is_clear_of_the_known_error": null, "orbital_moments_μB": {"spins along c": {"Ir": 0.166, "O": 0.015}, "spins along [1 −1 0]": {"Ir": 0.223, "O": 0.015}}}, "structure": {"cell": {"a": 4.972, "c": 8.804}, "sites": [["Al", "2c", "1/3", "2/3", 0.25], ["Sn", "2b", 0, 0, 0], ["Ir", "2d", "2/3", "1/3", 0.25], ["O", "12i", 0.0107, 0.3532, 0.1328]], "relaxed_in": "r²SCAN", "starting_structure": "a calculated one from the Alexandria database"}, "ground_state": {"method": "r²SCAN", "program": "dft", "energy_above_hull_meV_per_atom": 84, "magnetic_order": "antiferromagnetic"}, "notes_on_the_results": {"notes": ["In the calculated order, spins are parallel out to 4.97 Å, and opposed in all of the Ir–Ir pairs at 5.26 Å and in all at 7.23 Å. The real crystal's pattern can be another.", "These values may be far off, even in sign, since it is an insulator whose Ir has a d orbital of the minority spin that is 71% full.", "Spin–orbit coupling is added to the collinear state by second variation. In r²SCAN the spin moments within atomic spheres are Ir ±0.74, O ±0.12 μB. Without spin–orbit coupling, and on a rough k-mesh, the gap is about 0.2 eV.", "The easy axis comes out as c. Spins at right angles to it, along [1 −1 0], cost 6.75 meV per magnetic atom more, so K = 11.48 MJ/m³, to within about 0.21 from the k-points and their smearing.", "In meV per magnetic atom, the energy along [1 −1 0] less that along c is made of +6.77 from spin–orbit coupling in second variation and −0.01 from the dipolar fields between the atoms (without a sample's shape). Half the change in each element's spin–orbit energy is Al −0.01, Sn +0.09, Ir +14.05, O +0.08. That splits what two elements cause together equally between them, and would add up to the first part if second order were exact. Here the shares add up to +14.21, which is far from it, so they are at best a rough guide to which element causes the anisotropy.", "Orbital moments are means over a site's atoms, projected on orthogonalised (Löwdin) atomic orbitals, in second variation, and positive where parallel to the atom's spin.", "The dipolar part is summed over the spin density of the run without spin–orbit coupling. It leaves out each atom's field on itself, taking an atom to be all the points that lie nearest to it.", "In its projected form, r²SCAN sees the spin density only along the direction that is being tested, so a tilt of the spins away from that direction has no exchange field.", "By the DFT code's own check, second variation's spin–orbit part may be off even in sign, through terms of higher order in the coupling or too coarse a k-mesh.", "The finest k-mesh has 2,025 points, with a smearing of 0.05 eV. The directions are compared by their free energies at that smearing. The PAW data and the cutoff, of 627 eV, are the defaults of the DFT code.", "The remaining notes are on the crystal's structure and ground state.", "Without a U, the gap in r²SCAN of a compound with moments on an open d shell can be several times too narrow.", "By the formula's charges, its Ir has four 5d electrons, and in an octahedron spin–orbit coupling usually leaves such an ion with no moment (J = 0). So the real crystal may well have no moments on Ir, and no order of them. In our tests K₂OsBr₆ and Ba₂YIrO₆ kept their moments even with the coupling, though both are really non-magnetic (Warzanowski et al., doi:10.1103/PhysRevB.108.125120, 2023; and Hammerath et al., arXiv:1707.06027, 2017)."]}, "run_times": {"this_property": ["r²SCAN single point (18 atoms, 75 k-points, spin-polarised): 25 s on 4 vCPUs (Intel Xeon).", "NumPy and SciPy, dipolar sum over the spin density: 15 s on 4 vCPUs (Intel Xeon).", "r²SCAN single point with force-theorem magnetic anisotropy, continued from the converged state, 2 runs (18 atoms, 75 k-points, spin-polarised): 3.4 min (600-point k-mesh for the non-self-consistent bands) and 6.3 min (2,025-point k-mesh for the non-self-consistent bands) on 4 vCPUs (Intel Xeon).", "Together these used 41 vCPU-minutes."]}}